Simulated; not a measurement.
{"material": "amorphous Ta₀.₈Zr₀.₂O₂.₄ on 4H-SiC", "family": "amorphous insulators on GaN and silicon carbide", "design": {"channel": "4H-SiC", "host": "Ta", "guest": "Zr", "share": 0.2, "nitrogen": 0}, "what": "one periodic stack of amorphous Ta₀.₈Zr₀.₂O₂.₄ and 4H-SiC(0001), with two interfaces", "formula": "Ta20Zr5C120H24O72Si120", "method": "Quenched from the melt with the learned potential PET-MAD, and partly relaxed in r²SCAN with the channel's inner planes held. The barriers use this stack's line-up, HSE06 edges for the channel, and dielectric-dependent PBE0 edges for the vibrating glass. The channel is two mirrored halves, whose backs are capped with hydrogen and face each other across a gap.", "check_against_measurements": {"summary": "Barriers for holes were compared with 18 photoemission values from three groups, mostly of simple oxides on GaN. A change of insulator within one group's values was 0.63 eV off, against 1.03 eV for predicting no change, but among the metal oxides alone it was hardly better than predicting no change. Barriers for electrons failed the same check (1.6 eV off, no better than no change), and oxynitrides, the interface's own dipole and the other properties are unchecked.", "properties": {"barrier for holes": {"bar": "missed, with an error in a change of 0.63 eV, where 0.5 was allowed and predicting no change gives 1.03", "least_change_taken_as_resolved": "0.65 eV"}}, "failed": {"barrier for electrons": "an error in a change of 1.63 eV, against a bar of 0.50 and 1.60 for predicting no change"}}, "known_limit": "Against 12 measured cases on GaN and SiC, ten of this method's conduction edges were within about 0.8 eV, as often high as low. MgO's was about 3 eV too low, and that of an oxide of Al and Ti 1.5 eV too high. So a change in the barrier for electrons between insulators was no better than predicting none.", "caveats": ["By our own rule, a cell is partly crystallised if its cations' strongest Bragg peak is over half a perfect crystal's. Glassy ones have 0.15 to 0.4 of it, and some lie between.", "The hybrid's gaps of these glasses can miss those of real films by about 2 eV either way. Silica's is 9.9 eV against a measured 8.9 (Afanas'ev and Stesmans, 2000), and MgO's barriers on GaN are 2.3 eV for holes and 0.1 for electrons, against a measured 1.2 and 2.8 (Supardan and colleagues, 2019)."], "quench_ps": 13.8, "partly_crystallised": false, "strongest_bragg_peak_of_the_cations": 0.463, "barriers_ev": {"electrons": 0.454, "holes": 1.971}, "r2scan_gap_at_one_k_point_ev": 2.731, "largest_force_left_ev_angstrom": 0.105, "structure_from_learned_potential": {"lattice_angstrom": [[9.228, 5.328, 0.0], [-9.228, 5.328, 0.0], [0.0, 0.0, 42.973]], "sites_fractional": [["Si", 0.0017, 0.5036, 0.6382], ["Si", 0.1644, 0.8348, 0.6375], ["Si", 0.0024, 0.0032, 0.6375], ["Si", 0.1629, 0.3336, 0.6383], ["Si", 0.3318, 0.6711, 0.638], ["Si", 0.3368, 0.1726, 0.6383], ["Si", 0.5004, 0.5011, 0.6375], ["Si", 0.666, 0.8359, 0.6394], ["Si", 0.5011, 0.0038, 0.6373], ["Si", 0.6646, 0.3353, 0.6374], ["Si", 0.8344, 0.6708, 0.6368], ["Si", 0.8318, 0.1729, 0.6375], ["C", 0.1658, 0.6695, 0.6228], ["C", 0.3323, 0.0016, 0.6239], ["C", 0.1677, 0.1694, 0.6235], ["C", 0.3322, 0.5025, 0.6244], ["C", 0.5005, 0.8355, 0.6237], ["C", 0.5013, 0.3367, 0.622], ["C", 0.6667, 0.6702, 0.6236], ["C", 0.8336, 0.0038, 0.6246], ["C", 0.666, 0.17, 0.6223], ["C", 0.8336, 0.5023, 0.624], ["C", 0.0004, 0.8365, 0.6222], ["C", 0.9989, 0.3366, 0.6227], ["Si", 0.1664, 0.667, 0.5791], ["Si", 0.333, 0.0002, 0.5795], ["Si", 0.1669, 0.1671, 0.5794], ["Si", 0.3329, 0.5003, 0.5797], ["Si", 0.5002, 0.8335, 0.5795], ["Si", 0.5002, 0.3337, 0.5789], ["Si", 0.6666, 0.6674, 0.5794], ["Si", 0.8332, 0.0006, 0.5798], ["Si", 0.6665, 0.1673, 0.5789], ["Si", 0.8333, 0.5001, 0.5795], ["Si", 0.0003, 0.834, 0.5788], ["Si", 0.9997, 0.3339, 0.5792], ["C", 0.1667, 0.5, 0.5646], ["C", 0.3333, 0.8333, 0.5646], ["C", 0.1667, 1.0, 0.5646], ["C", 0.3333, 0.3333, 0.5646], ["C", 0.5, 0.6667, 0.5646], ["C", 0.5, 0.1667, 0.5646], ["C", 0.6667, 0.5, 0.5646], ["C", 0.8333, 0.8333, 0.5646], ["C", 0.6667, 1.0, 0.5646], ["C", 0.8333, 0.3333, 0.5646], ["C", 0.0, 0.6667, 0.5646], ["C", 0.0, 0.1667, 0.5646], ["Si", 0.1667, 0.5, 0.5205], ["Si", 0.3333, 0.8333, 0.5205], ["Si", 0.1667, 1.0, 0.5205], ["Si", 0.3333, 0.3333, 0.5205], ["Si", 0.5, 0.6667, 0.5205], ["Si", 0.5, 0.1667, 0.5205], ["Si", 0.6667, 0.5, 0.5205], ["Si", 0.8333, 0.8333, 0.5205], ["Si", 0.6667, 1.0, 0.5205], ["Si", 0.8333, 0.3333, 0.5205], ["Si", 0.0, 0.6667, 0.5205], ["Si", 0.0, 0.1667, 0.5205], ["C", 0.1667, 0.6667, 0.5058], ["C", 0.3333, 0.0, 0.5058], ["C", 0.1667, 0.1667, 0.5058], ["C", 0.3333, 0.5, 0.5058], ["C", 0.5, 0.8333, 0.5058], ["C", 0.5, 0.3333, 0.5058], ["C", 0.6667, 0.6667, 0.5058], ["C", 0.8333, 0.0, 0.5058], ["C", 0.6667, 0.1667, 0.5058], ["C", 0.8333, 0.5, 0.5058], ["C", 0.0, 0.8333, 0.5058], ["C", 0.0, 0.3333, 0.5058], ["Si", 0.1667, 0.6667, 0.4619], ["Si", 0.3333, 0.0, 0.4619], ["Si", 0.1667, 0.1667, 0.4619], ["Si", 0.3333, 0.5, 0.4619], ["Si", 0.5, 0.8333, 0.4619], ["Si", 0.5, 0.3333, 0.4619], ["Si", 0.6667, 0.6667, 0.4619], ["Si", 0.8333, 0.0, 0.4619], ["Si", 0.6667, 0.1667, 0.4619], ["Si", 0.8333, 0.5, 0.4619], ["Si", 0.0, 0.8333, 0.4619], ["Si", 0.0, 0.3333, 0.4619], ["C", 1.0, 0.5, 0.4474], ["C", 0.1667, 0.8333, 0.4474], ["C", 0.0, 0.0, 0.4474], ["C", 0.1667, 0.3333, 0.4474], ["C", 0.3333, 0.6667, 0.4474], ["C", 0.3333, 0.1667, 0.4474], ["C", 0.5, 0.5, 0.4474], ["C", 0.6667, 0.8333, 0.4474], ["C", 0.5, 1.0, 0.4474], ["C", 0.6667, 0.3333, 0.4474], ["C", 0.8333, 0.6667, 0.4474], ["C", 0.8333, 0.1667, 0.4474], ["Si", 1.0, 0.5, 0.4033], ["Si", 0.1667, 0.8333, 0.4033], ["Si", 0.0, 0.0, 0.4033], ["Si", 0.1667, 0.3333, 0.4033], ["Si", 0.3333, 0.6667, 0.4033], ["Si", 0.3333, 0.1667, 0.4033], ["Si", 0.5, 0.5, 0.4033], ["Si", 0.6667, 0.8333, 0.4033], ["Si", 0.5, 1.0, 0.4033], ["Si", 0.6667, 0.3333, 0.4033], ["Si", 0.8333, 0.6667, 0.4033], ["Si", 0.8333, 0.1667, 0.4033], ["C", 0.1667, 0.6667, 0.3887], ["C", 0.3333, 0.0, 0.3887], ["C", 0.1667, 0.1667, 0.3887], ["C", 0.3333, 0.5, 0.3887], ["C", 0.5, 0.8333, 0.3887], ["C", 0.5, 0.3333, 0.3887], ["C", 0.6667, 0.6667, 0.3887], ["C", 0.8333, 0.0, 0.3887], ["C", 0.6667, 0.1667, 0.3887], ["C", 0.8333, 0.5, 0.3887], ["C", 0.0, 0.8333, 0.3887], ["C", 0.0, 0.3333, 0.3887], ["H", 0.1667, 0.6667, 0.3638], ["H", 0.3333, 0.0, 0.3638], ["H", 0.1667, 0.1667, 0.3638], ["H", 0.3333, 0.5, 0.3638], ["H", 0.5, 0.8333, 0.3638], ["H", 0.5, 0.3333, 0.3638], ["H", 0.6667, 0.6667, 0.3638], ["H", 0.8333, 0.0, 0.3638], ["H", 0.6667, 0.1667, 0.3638], ["H", 0.8333, 0.5, 0.3638], ["H", 0.0, 0.8333, 0.3638], ["H", 0.0, 0.3333, 0.3638], ["Si", 0.0008, 0.4979, 0.9998], ["Si", 0.1704, 0.8326, 0.0005], ["Si", 0.9992, 0.9966, 0.9994], ["Si", 0.1684, 0.3329, 0.9998], ["Si", 0.3325, 0.6632, 0.0006], ["Si", 0.3352, 0.1664, 0.0002], ["Si", 0.4987, 0.4945, 0.9989], ["Si", 0.669, 0.8336, 0.0006], ["Si", 0.5007, 0.9974, 0.0002], ["Si", 0.6709, 0.3331, 0.0], ["Si", 0.8356, 0.6681, 0.999], ["Si", 0.8326, 0.1638, 0.0005], ["C", 0.1663, 0.6641, 0.0149], ["C", 0.3357, 0.0001, 0.0146], ["C", 0.1665, 0.1651, 0.0138], ["C", 0.3344, 0.4981, 0.0147], ["C", 0.5, 0.8308, 0.0146], ["C", 0.5029, 0.3318, 0.0145], ["C", 0.6663, 0.6642, 0.0135], ["C", 0.835, 0.9994, 0.0152], ["C", 0.6664, 0.1645, 0.0148], ["C", 0.836, 0.5014, 0.0141], ["C", 0.0026, 0.8325, 0.0143], ["C", 0.0005, 0.3313, 0.0143], ["Si", 0.1662, 0.666, 0.0587], ["Si", 0.3339, 0.0003, 0.0586], ["Si", 0.1663, 0.1664, 0.0582], ["Si", 0.3337, 0.4997, 0.0585], ["Si", 0.5, 0.8328, 0.0586], ["Si", 0.5007, 0.3332, 0.0584], ["Si", 0.6664, 0.666, 0.058], ["Si", 0.8339, 0.0001, 0.0587], ["Si", 0.6662, 0.1662, 0.0586], ["Si", 0.834, 0.5007, 0.0583], ["Si", 0.0004, 0.8331, 0.0583], ["Si", 0.0002, 0.333, 0.0585], ["C", 0.1667, 0.5, 0.0731], ["C", 0.3333, 0.8333, 0.0731], ["C", 0.1667, 1.0, 0.0731], ["C", 0.3333, 0.3333, 0.0731], ["C", 0.5, 0.6667, 0.0731], ["C", 0.5, 0.1667, 0.0731], ["C", 0.6667, 0.5, 0.0731], ["C", 0.8333, 0.8333, 0.0731], ["C", 0.6667, 1.0, 0.0731], ["C", 0.8333, 0.3333, 0.0731], ["C", 0.0, 0.6667, 0.0731], ["C", 0.0, 0.1667, 0.0731], ["Si", 0.1667, 0.5, 0.1172], ["Si", 0.3333, 0.8333, 0.1172], ["Si", 0.1667, 1.0, 0.1172], ["Si", 0.3333, 0.3333, 0.1172], ["Si", 0.5, 0.6667, 0.1172], ["Si", 0.5, 0.1667, 0.1172], ["Si", 0.6667, 0.5, 0.1172], ["Si", 0.8333, 0.8333, 0.1172], ["Si", 0.6667, 1.0, 0.1172], ["Si", 0.8333, 0.3333, 0.1172], ["Si", 0.0, 0.6667, 0.1172], ["Si", 0.0, 0.1667, 0.1172], ["C", 0.1667, 0.6667, 0.1319], ["C", 0.3333, 0.0, 0.1319], ["C", 0.1667, 0.1667, 0.1319], ["C", 0.3333, 0.5, 0.1319], ["C", 0.5, 0.8333, 0.1319], ["C", 0.5, 0.3333, 0.1319], ["C", 0.6667, 0.6667, 0.1319], ["C", 0.8333, 0.0, 0.1319], ["C", 0.6667, 0.1667, 0.1319], ["C", 0.8333, 0.5, 0.1319], ["C", 0.0, 0.8333, 0.1319], ["C", 0.0, 0.3333, 0.1319], ["Si", 0.1667, 0.6667, 0.1758], ["Si", 0.3333, 0.0, 0.1758], ["Si", 0.1667, 0.1667, 0.1758], ["Si", 0.3333, 0.5, 0.1758], ["Si", 0.5, 0.8333, 0.1758], ["Si", 0.5, 0.3333, 0.1758], ["Si", 0.6667, 0.6667, 0.1758], ["Si", 0.8333, 0.0, 0.1758], ["Si", 0.6667, 0.1667, 0.1758], ["Si", 0.8333, 0.5, 0.1758], ["Si", 0.0, 0.8333, 0.1758], ["Si", 0.0, 0.3333, 0.1758], ["C", 1.0, 0.5, 0.1903], ["C", 0.1667, 0.8333, 0.1903], ["C", 0.0, 0.0, 0.1903], ["C", 0.1667, 0.3333, 0.1903], ["C", 0.3333, 0.6667, 0.1903], ["C", 0.3333, 0.1667, 0.1903], ["C", 0.5, 0.5, 0.1903], ["C", 0.6667, 0.8333, 0.1903], ["C", 0.5, 1.0, 0.1903], ["C", 0.6667, 0.3333, 0.1903], ["C", 0.8333, 0.6667, 0.1903], ["C", 0.8333, 0.1667, 0.1903], ["Si", 1.0, 0.5, 0.2344], ["Si", 0.1667, 0.8333, 0.2344], ["Si", 0.0, 0.0, 0.2344], ["Si", 0.1667, 0.3333, 0.2344], ["Si", 0.3333, 0.6667, 0.2344], ["Si", 0.3333, 0.1667, 0.2344], ["Si", 0.5, 0.5, 0.2344], ["Si", 0.6667, 0.8333, 0.2344], ["Si", 0.5, 1.0, 0.2344], ["Si", 0.6667, 0.3333, 0.2344], ["Si", 0.8333, 0.6667, 0.2344], ["Si", 0.8333, 0.1667, 0.2344], ["C", 0.1667, 0.6667, 0.249], ["C", 0.3333, 0.0, 0.249], ["C", 0.1667, 0.1667, 0.249], ["C", 0.3333, 0.5, 0.249], ["C", 0.5, 0.8333, 0.249], ["C", 0.5, 0.3333, 0.249], ["C", 0.6667, 0.6667, 0.249], ["C", 0.8333, 0.0, 0.249], ["C", 0.6667, 0.1667, 0.249], ["C", 0.8333, 0.5, 0.249], ["C", 0.0, 0.8333, 0.249], ["C", 0.0, 0.3333, 0.249], ["H", 0.1667, 0.6667, 0.2739], ["H", 0.3333, 0.0, 0.2739], ["H", 0.1667, 0.1667, 0.2739], ["H", 0.3333, 0.5, 0.2739], ["H", 0.5, 0.8333, 0.2739], ["H", 0.5, 0.3333, 0.2739], ["H", 0.6667, 0.6667, 0.2739], ["H", 0.8333, 0.0, 0.2739], ["H", 0.6667, 0.1667, 0.2739], ["H", 0.8333, 0.5, 0.2739], ["H", 0.0, 0.8333, 0.2739], ["H", 0.0, 0.3333, 0.2739], ["Ta", 0.953, 0.4666, 0.8108], ["O", 0.1787, 0.3474, 0.9613], ["O", 0.2922, 0.9943, 0.7911], ["O", 0.6282, 0.4875, 0.7326], ["O", 0.407, 0.5882, 0.8111], ["O", 0.2127, 0.1624, 0.904], ["O", 0.7751, 0.0213, 0.8184], ["O", 0.3646, 0.68, 0.8678], ["O", 0.3355, 0.1745, 0.9622], ["O", 0.5065, 0.3181, 0.9073], ["Ta", 0.8246, 0.347, 0.9299], ["O", 0.5594, 0.1604, 0.8533], ["Ta", 0.979, 0.1067, 0.8266], ["O", 0.8576, 0.5005, 0.7778], ["O", 0.6375, 0.779, 0.8519], ["O", 0.027, 0.0684, 0.7887], ["O", 0.0013, 0.4834, 0.9612], ["O", 0.6996, 0.1634, 0.9117], ["O", 0.1444, 0.677, 0.7948], ["Ta", 0.6422, 0.8265, 0.7225], ["O", 0.2923, 0.2736, 0.7844], ["Zr", 0.0023, 0.3306, 0.7068], ["O", 0.6845, 0.8535, 0.9628], ["O", 0.0121, 0.9912, 0.8537], ["O", 0.1042, 0.534, 0.8417], ["Ta", 0.4799, 0.3513, 0.7063], ["Ta", 0.4616, 0.1388, 0.816], ["O", 0.5076, 0.8417, 0.9137], ["Ta", 0.9796, 0.8335, 0.7028], ["O", 0.6958, 0.3397, 0.9624], ["Ta", 0.2675, 0.7248, 0.8368], ["O", 0.0109, 0.8541, 0.9041], ["O", 0.1962, 0.6653, 0.9133], ["O", 0.0155, 0.5095, 0.6766], ["O", 0.4999, 0.9819, 0.9615], ["O", 0.1334, 0.9848, 0.7353], ["O", 0.5068, 0.488, 0.8627], ["O", 0.0047, 0.3642, 0.9116], ["O", 0.0063, 0.9884, 0.6759], ["Ta", 0.1811, 0.006, 0.8772], ["O", 0.6021, 0.1391, 0.7883], ["O", 0.1385, 0.3238, 0.6756], ["Ta", 0.1611, 0.1634, 0.7524], ["O", 0.677, 0.887, 0.7699], ["Ta", 0.6835, 0.996, 0.9319], ["Zr", 0.3505, 0.3855, 0.8236], ["O", 0.4808, 0.4673, 0.9615], ["O", 0.7904, 0.4496, 0.9007], ["O", 0.8084, 0.2699, 0.7328], ["O", 0.3562, 0.1931, 0.6752], ["O", 0.0182, 0.702, 0.7276], ["O", 0.6704, 0.6596, 0.7959], ["O", 0.6637, 0.8366, 0.6775], ["O", 0.3169, 0.6581, 0.9624], ["Zr", 0.63, 0.3687, 0.8662], ["O", 0.1358, 0.5147, 0.7293], ["O", 0.4789, 0.6724, 0.7299], ["O", 0.6764, 0.6943, 0.9106], ["O", 0.8247, 0.9781, 0.9114], ["O", 0.3039, 0.1383, 0.8458], ["O", 0.0071, 0.1862, 0.7381], ["O", 0.3148, 0.9734, 0.9056], ["Ta", 0.186, 0.6797, 0.7063], ["O", 0.8503, 0.6891, 0.6748], ["O", 0.4475, 0.8464, 0.8144], ["O", 0.8246, 0.1912, 0.6758], ["O", 0.1416, 0.2891, 0.837], ["Ta", 0.5205, 0.6535, 0.884], ["O", 0.3193, 0.6855, 0.6758], ["O", 0.818, 0.1595, 0.9623], ["Ta", 0.6413, 0.1667, 0.7045], ["O", 0.1952, 0.8382, 0.9628], ["O", 0.976, 0.7934, 0.7808], ["Ta", 0.5886, 0.7766, 0.809], ["Ta", 0.1568, 0.8309, 0.7687], ["O", 0.636, 0.0057, 0.7275], ["O", 0.9847, 0.9787, 0.9616], ["O", 0.2123, 0.8503, 0.853], ["Ta", 0.1767, 0.4927, 0.9313], ["O", 0.8418, 0.6851, 0.961], ["O", 0.5168, 0.0197, 0.6749], ["O", 0.2876, 0.8202, 0.7364], ["O", 0.8152, 0.7978, 0.7287], ["Ta", 0.3641, 0.313, 0.9306], ["Zr", 0.78, 0.6243, 0.7639], ["Ta", 0.3282, 0.8455, 0.9317], ["O", 0.6553, 0.3272, 0.676], ["Ta", 0.8672, 0.8318, 0.9306], ["O", 0.8118, 0.4369, 0.8391], ["Zr", 0.7583, 0.1143, 0.7724], ["O", 0.5285, 0.3379, 0.8174], ["O", 0.5086, 0.1968, 0.7257], ["O", 0.5056, 0.4923, 0.6752], ["O", 0.3052, 0.3061, 0.7257], ["O", 0.3365, 0.4822, 0.9114], ["O", 0.1463, 0.8213, 0.6764], ["O", 0.9281, 0.2857, 0.7983]]}, "structure_after_r2scan": {"lattice_angstrom": [[9.228, 5.328, 0.0], [-9.228, 5.328, 0.0], [0.0, 0.0, 42.973]], "sites_fractional": [["Si", 0.0012, 0.5024, 0.638], ["Si", 0.164, 0.8337, 0.6373], ["Si", 0.0019, 0.002, 0.6374], ["Si", 0.1625, 0.3323, 0.6381], ["Si", 0.3316, 0.6703, 0.6377], ["Si", 0.3363, 0.1717, 0.638], ["Si", 0.5, 0.5002, 0.6373], ["Si", 0.6653, 0.8347, 0.639], ["Si", 0.5006, 0.0026, 0.637], ["Si", 0.6643, 0.3345, 0.6371], ["Si", 0.8336, 0.6695, 0.6367], ["Si", 0.8314, 0.1717, 0.6372], ["C", 0.1654, 0.6685, 0.6227], ["C", 0.3319, 0.0008, 0.6239], ["C", 0.1672, 0.1683, 0.6234], ["C", 0.3319, 0.5017, 0.6245], ["C", 0.5, 0.8347, 0.6235], ["C", 0.5009, 0.336, 0.6219], ["C", 0.6662, 0.6691, 0.6236], ["C", 0.8332, 0.0028, 0.6246], ["C", 0.6657, 0.1691, 0.6221], ["C", 0.8333, 0.5014, 0.624], ["C", 0.9998, 0.8354, 0.6222], ["C", 0.9987, 0.3356, 0.6227], ["Si", 0.1663, 0.6668, 0.579], ["Si", 0.3328, 1.0, 0.5795], ["Si", 0.1668, 0.1669, 0.5794], ["Si", 0.3329, 0.5001, 0.5797], ["Si", 0.5001, 0.8333, 0.5794], ["Si", 0.5002, 0.3336, 0.5788], ["Si", 0.6665, 0.6671, 0.5794], ["Si", 0.8332, 0.0004, 0.5797], ["Si", 0.6665, 0.1672, 0.5788], ["Si", 0.8333, 0.4999, 0.5794], ["Si", 0.0003, 0.8338, 0.5788], ["Si", 0.9997, 0.3338, 0.5791], ["C", 0.1667, 0.5, 0.5646], ["C", 0.3333, 0.8333, 0.5646], ["C", 0.1667, 1.0, 0.5646], ["C", 0.3333, 0.3333, 0.5646], ["C", 0.5, 0.6667, 0.5646], ["C", 0.5, 0.1667, 0.5646], ["C", 0.6667, 0.5, 0.5646], ["C", 0.8333, 0.8333, 0.5646], ["C", 0.6667, 1.0, 0.5646], ["C", 0.8333, 0.3333, 0.5646], ["C", 0.0, 0.6667, 0.5646], ["C", 0.0, 0.1667, 0.5646], ["Si", 0.1667, 0.5, 0.5205], ["Si", 0.3333, 0.8333, 0.5205], ["Si", 0.1667, 1.0, 0.5205], ["Si", 0.3333, 0.3333, 0.5205], ["Si", 0.5, 0.6667, 0.5205], ["Si", 0.5, 0.1667, 0.5205], ["Si", 0.6667, 0.5, 0.5205], ["Si", 0.8333, 0.8333, 0.5205], ["Si", 0.6667, 1.0, 0.5205], ["Si", 0.8333, 0.3333, 0.5205], ["Si", 0.0, 0.6667, 0.5205], ["Si", 0.0, 0.1667, 0.5205], ["C", 0.1667, 0.6667, 0.5058], ["C", 0.3333, 0.0, 0.5058], ["C", 0.1667, 0.1667, 0.5058], ["C", 0.3333, 0.5, 0.5058], ["C", 0.5, 0.8333, 0.5058], ["C", 0.5, 0.3333, 0.5058], ["C", 0.6667, 0.6667, 0.5058], ["C", 0.8333, 0.0, 0.5058], ["C", 0.6667, 0.1667, 0.5058], ["C", 0.8333, 0.5, 0.5058], ["C", 0.0, 0.8333, 0.5058], ["C", 0.0, 0.3333, 0.5058], ["Si", 0.1667, 0.6667, 0.4619], ["Si", 0.3333, 0.0, 0.4619], ["Si", 0.1667, 0.1667, 0.4619], ["Si", 0.3333, 0.5, 0.4619], ["Si", 0.5, 0.8333, 0.4619], ["Si", 0.5, 0.3333, 0.4619], ["Si", 0.6667, 0.6667, 0.4619], ["Si", 0.8333, 0.0, 0.4619], ["Si", 0.6667, 0.1667, 0.4619], ["Si", 0.8333, 0.5, 0.4619], ["Si", 0.0, 0.8333, 0.4619], ["Si", 0.0, 0.3333, 0.4619], ["C", 1.0, 0.5, 0.4474], ["C", 0.1667, 0.8333, 0.4474], ["C", 0.0, 0.0, 0.4474], ["C", 0.1667, 0.3333, 0.4474], ["C", 0.3333, 0.6667, 0.4474], ["C", 0.3333, 0.1667, 0.4474], ["C", 0.5, 0.5, 0.4474], ["C", 0.6667, 0.8333, 0.4474], ["C", 0.5, 1.0, 0.4474], ["C", 0.6667, 0.3333, 0.4474], ["C", 0.8333, 0.6667, 0.4474], ["C", 0.8333, 0.1667, 0.4474], ["Si", 1.0, 0.5, 0.4033], ["Si", 0.1667, 0.8333, 0.4033], ["Si", 0.0, 0.0, 0.4033], ["Si", 0.1667, 0.3333, 0.4033], ["Si", 0.3333, 0.6667, 0.4033], ["Si", 0.3333, 0.1667, 0.4033], ["Si", 0.5, 0.5, 0.4033], ["Si", 0.6667, 0.8333, 0.4033], ["Si", 0.5, 1.0, 0.4033], ["Si", 0.6667, 0.3333, 0.4033], ["Si", 0.8333, 0.6667, 0.4033], ["Si", 0.8333, 0.1667, 0.4033], ["C", 0.1667, 0.6667, 0.3887], ["C", 0.3333, 0.0, 0.3887], ["C", 0.1667, 0.1667, 0.3887], ["C", 0.3333, 0.5, 0.3887], ["C", 0.5, 0.8333, 0.3887], ["C", 0.5, 0.3333, 0.3887], ["C", 0.6667, 0.6667, 0.3887], ["C", 0.8333, 0.0, 0.3887], ["C", 0.6667, 0.1667, 0.3887], ["C", 0.8333, 0.5, 0.3887], ["C", 0.0, 0.8333, 0.3887], ["C", 0.0, 0.3333, 0.3887], ["H", 0.1667, 0.6667, 0.3638], ["H", 0.3333, 0.0, 0.3638], ["H", 0.1667, 0.1667, 0.3638], ["H", 0.3333, 0.5, 0.3638], ["H", 0.5, 0.8333, 0.3638], ["H", 0.5, 0.3333, 0.3638], ["H", 0.6667, 0.6667, 0.3638], ["H", 0.8333, 0.0, 0.3638], ["H", 0.6667, 0.1667, 0.3638], ["H", 0.8333, 0.5, 0.3638], ["H", 0.0, 0.8333, 0.3638], ["H", 0.0, 0.3333, 0.3638], ["Si", 0.9999, 0.4971, 0.0001], ["Si", 0.1692, 0.8317, 0.0007], ["Si", 0.9984, 0.9959, 0.9996], ["Si", 0.1677, 0.332, 1.0], ["Si", 0.3315, 0.6624, 0.0007], ["Si", 0.3343, 0.1654, 0.0004], ["Si", 0.4979, 0.494, 0.9991], ["Si", 0.6681, 0.8329, 0.0008], ["Si", 0.4997, 0.9967, 0.0005], ["Si", 0.6698, 0.3323, 0.0003], ["Si", 0.8345, 0.667, 0.9992], ["Si", 0.8316, 0.1631, 0.0007], ["C", 0.1655, 0.6635, 0.015], ["C", 0.3347, 0.9994, 0.0146], ["C", 0.1658, 0.1643, 0.0138], ["C", 0.3337, 0.4977, 0.0148], ["C", 0.4992, 0.8301, 0.0146], ["C", 0.5021, 0.3311, 0.0146], ["C", 0.6655, 0.6636, 0.0135], ["C", 0.8344, 0.9989, 0.0152], ["C", 0.6655, 0.1638, 0.0149], ["C", 0.8352, 0.5008, 0.0141], ["C", 0.0017, 0.8317, 0.0144], ["C", 0.9997, 0.3305, 0.0143], ["Si", 0.1659, 0.6658, 0.0587], ["Si", 0.3338, 0.0002, 0.0586], ["Si", 0.1661, 0.1662, 0.0582], ["Si", 0.3335, 0.4997, 0.0585], ["Si", 0.4998, 0.8326, 0.0586], ["Si", 0.5005, 0.333, 0.0584], ["Si", 0.6661, 0.6657, 0.0581], ["Si", 0.8338, 0.0001, 0.0587], ["Si", 0.666, 0.1659, 0.0587], ["Si", 0.8339, 0.5007, 0.0583], ["Si", 0.0002, 0.8329, 0.0584], ["Si", 0.0, 0.3327, 0.0585], ["C", 0.1667, 0.5, 0.0731], ["C", 0.3333, 0.8333, 0.0731], ["C", 0.1667, 1.0, 0.0731], ["C", 0.3333, 0.3333, 0.0731], ["C", 0.5, 0.6667, 0.0731], ["C", 0.5, 0.1667, 0.0731], ["C", 0.6667, 0.5, 0.0731], ["C", 0.8333, 0.8333, 0.0731], ["C", 0.6667, 1.0, 0.0731], ["C", 0.8333, 0.3333, 0.0731], ["C", 0.0, 0.6667, 0.0731], ["C", 0.0, 0.1667, 0.0731], ["Si", 0.1667, 0.5, 0.1172], ["Si", 0.3333, 0.8333, 0.1172], ["Si", 0.1667, 1.0, 0.1172], ["Si", 0.3333, 0.3333, 0.1172], ["Si", 0.5, 0.6667, 0.1172], ["Si", 0.5, 0.1667, 0.1172], ["Si", 0.6667, 0.5, 0.1172], ["Si", 0.8333, 0.8333, 0.1172], ["Si", 0.6667, 1.0, 0.1172], ["Si", 0.8333, 0.3333, 0.1172], ["Si", 0.0, 0.6667, 0.1172], ["Si", 0.0, 0.1667, 0.1172], ["C", 0.1667, 0.6667, 0.1319], ["C", 0.3333, 0.0, 0.1319], ["C", 0.1667, 0.1667, 0.1319], ["C", 0.3333, 0.5, 0.1319], ["C", 0.5, 0.8333, 0.1319], ["C", 0.5, 0.3333, 0.1319], ["C", 0.6667, 0.6667, 0.1319], ["C", 0.8333, 0.0, 0.1319], ["C", 0.6667, 0.1667, 0.1319], ["C", 0.8333, 0.5, 0.1319], ["C", 0.0, 0.8333, 0.1319], ["C", 0.0, 0.3333, 0.1319], ["Si", 0.1667, 0.6667, 0.1758], ["Si", 0.3333, 0.0, 0.1758], ["Si", 0.1667, 0.1667, 0.1758], ["Si", 0.3333, 0.5, 0.1758], ["Si", 0.5, 0.8333, 0.1758], ["Si", 0.5, 0.3333, 0.1758], ["Si", 0.6667, 0.6667, 0.1758], ["Si", 0.8333, 0.0, 0.1758], ["Si", 0.6667, 0.1667, 0.1758], ["Si", 0.8333, 0.5, 0.1758], ["Si", 0.0, 0.8333, 0.1758], ["Si", 0.0, 0.3333, 0.1758], ["C", 1.0, 0.5, 0.1903], ["C", 0.1667, 0.8333, 0.1903], ["C", 0.0, 0.0, 0.1903], ["C", 0.1667, 0.3333, 0.1903], ["C", 0.3333, 0.6667, 0.1903], ["C", 0.3333, 0.1667, 0.1903], ["C", 0.5, 0.5, 0.1903], ["C", 0.6667, 0.8333, 0.1903], ["C", 0.5, 1.0, 0.1903], ["C", 0.6667, 0.3333, 0.1903], ["C", 0.8333, 0.6667, 0.1903], ["C", 0.8333, 0.1667, 0.1903], ["Si", 1.0, 0.5, 0.2344], ["Si", 0.1667, 0.8333, 0.2344], ["Si", 0.0, 0.0, 0.2344], ["Si", 0.1667, 0.3333, 0.2344], ["Si", 0.3333, 0.6667, 0.2344], ["Si", 0.3333, 0.1667, 0.2344], ["Si", 0.5, 0.5, 0.2344], ["Si", 0.6667, 0.8333, 0.2344], ["Si", 0.5, 1.0, 0.2344], ["Si", 0.6667, 0.3333, 0.2344], ["Si", 0.8333, 0.6667, 0.2344], ["Si", 0.8333, 0.1667, 0.2344], ["C", 0.1667, 0.6667, 0.249], ["C", 0.3333, 0.0, 0.249], ["C", 0.1667, 0.1667, 0.249], ["C", 0.3333, 0.5, 0.249], ["C", 0.5, 0.8333, 0.249], ["C", 0.5, 0.3333, 0.249], ["C", 0.6667, 0.6667, 0.249], ["C", 0.8333, 0.0, 0.249], ["C", 0.6667, 0.1667, 0.249], ["C", 0.8333, 0.5, 0.249], ["C", 0.0, 0.8333, 0.249], ["C", 0.0, 0.3333, 0.249], ["H", 0.1667, 0.6667, 0.2739], ["H", 0.3333, 0.0, 0.2739], ["H", 0.1667, 0.1667, 0.2739], ["H", 0.3333, 0.5, 0.2739], ["H", 0.5, 0.8333, 0.2739], ["H", 0.5, 0.3333, 0.2739], ["H", 0.6667, 0.6667, 0.2739], ["H", 0.8333, 0.0, 0.2739], ["H", 0.6667, 0.1667, 0.2739], ["H", 0.8333, 0.5, 0.2739], ["H", 0.0, 0.8333, 0.2739], ["H", 0.0, 0.3333, 0.2739], ["Ta", 0.9508, 0.4609, 0.8116], ["O", 0.1781, 0.3449, 0.9614], ["O", 0.2894, 0.9914, 0.7909], ["O", 0.629, 0.4844, 0.7323], ["O", 0.4066, 0.5863, 0.8107], ["O", 0.2096, 0.1593, 0.9046], ["O", 0.7723, 0.0142, 0.8175], ["O", 0.3646, 0.6796, 0.8679], ["O", 0.335, 0.1726, 0.9624], ["O", 0.5026, 0.3175, 0.9076], ["Ta", 0.8224, 0.3441, 0.9305], ["O", 0.5566, 0.1574, 0.8538], ["Ta", 0.9776, 0.1052, 0.8263], ["O", 0.8578, 0.4979, 0.7785], ["O", 0.6358, 0.7756, 0.852], ["O", 0.0289, 0.0657, 0.7889], ["O", 0.0005, 0.4825, 0.9613], ["O", 0.6967, 0.1618, 0.9117], ["O", 0.1439, 0.6751, 0.7949], ["Ta", 0.6405, 0.8223, 0.722], ["O", 0.2949, 0.2698, 0.7845], ["Zr", 0.0023, 0.3274, 0.7064], ["O", 0.6829, 0.8519, 0.9629], ["O", 0.0111, 0.9904, 0.8534], ["O", 0.1036, 0.5307, 0.8417], ["Ta", 0.4801, 0.3486, 0.7058], ["Ta", 0.4579, 0.136, 0.8165], ["O", 0.5047, 0.8409, 0.9141], ["Ta", 0.9784, 0.831, 0.7024], ["O", 0.6933, 0.3379, 0.9626], ["Ta", 0.2657, 0.7231, 0.837], ["O", 0.0054, 0.8519, 0.9042], ["O", 0.194, 0.6625, 0.9132], ["O", 0.0147, 0.5073, 0.6766], ["O", 0.4982, 0.981, 0.9617], ["O", 0.1324, 0.9816, 0.7351], ["O", 0.5053, 0.4851, 0.8625], ["O", 0.0024, 0.3607, 0.912], ["O", 0.0057, 0.9862, 0.6758], ["Ta", 0.1773, 0.004, 0.8778], ["O", 0.5987, 0.1358, 0.7888], ["O", 0.1378, 0.321, 0.6754], ["Ta", 0.1622, 0.1604, 0.7524], ["O", 0.6724, 0.8833, 0.7694], ["Ta", 0.6804, 0.9947, 0.9323], ["Zr", 0.3505, 0.3844, 0.8232], ["O", 0.4795, 0.4671, 0.9617], ["O", 0.7886, 0.4469, 0.9014], ["O", 0.8076, 0.2655, 0.7326], ["O", 0.3557, 0.1918, 0.675], ["O", 0.0165, 0.6989, 0.7274], ["O", 0.6701, 0.6577, 0.7957], ["O", 0.6629, 0.8345, 0.6773], ["O", 0.3154, 0.6563, 0.9625], ["Zr", 0.6279, 0.3649, 0.8668], ["O", 0.1347, 0.5114, 0.7291], ["O", 0.4772, 0.6679, 0.7292], ["O", 0.6729, 0.6929, 0.9109], ["O", 0.822, 0.9773, 0.9117], ["O", 0.3019, 0.1356, 0.8463], ["O", 0.0102, 0.1856, 0.7381], ["O", 0.3094, 0.9685, 0.906], ["Ta", 0.1838, 0.6759, 0.7059], ["O", 0.8488, 0.6861, 0.6748], ["O", 0.446, 0.8428, 0.8146], ["O", 0.824, 0.1905, 0.6755], ["O", 0.1417, 0.2875, 0.8361], ["Ta", 0.5179, 0.6497, 0.884], ["O", 0.3185, 0.6841, 0.6757], ["O", 0.8164, 0.1585, 0.9624], ["Ta", 0.641, 0.1639, 0.7039], ["O", 0.1923, 0.8356, 0.963], ["O", 0.9739, 0.7889, 0.7802], ["Ta", 0.589, 0.7753, 0.809], ["Ta", 0.1557, 0.8273, 0.7686], ["O", 0.6353, 0.0027, 0.7271], ["O", 0.9834, 0.978, 0.9618], ["O", 0.2102, 0.8485, 0.8532], ["Ta", 0.1737, 0.4905, 0.9316], ["O", 0.8399, 0.6829, 0.9611], ["O", 0.5164, 0.0171, 0.6746], ["O", 0.2851, 0.8161, 0.7362], ["O", 0.8137, 0.7949, 0.7286], ["Ta", 0.361, 0.3115, 0.9314], ["Zr", 0.7788, 0.6198, 0.7638], ["Ta", 0.3253, 0.8425, 0.9323], ["O", 0.6549, 0.3255, 0.6759], ["Ta", 0.8639, 0.8304, 0.9313], ["O", 0.8094, 0.4303, 0.8398], ["Zr", 0.7532, 0.1102, 0.7722], ["O", 0.5272, 0.3349, 0.8177], ["O", 0.5082, 0.1936, 0.7253], ["O", 0.5051, 0.4902, 0.6751], ["O", 0.3065, 0.3034, 0.7258], ["O", 0.3332, 0.4794, 0.9113], ["O", 0.1442, 0.8184, 0.6763], ["O", 0.924, 0.2788, 0.7991]]}, "definitions": "The barrier for holes is the channel's valence edge less the insulator's, and that for electrons is the insulator's conduction edge less the channel's. By our own rule, the glass's valence edge passes over one filled level for every 20 anions, which in oxides usually puts it 0.2 to 0.7 eV under the highest, and with nitrogen can put it further. Its conduction edge passes over up to as many empty levels that are spread over fewer than ten atoms.", "run_times": ["r²SCAN and HSE06 on the channel's crystal (8 atoms): 8 s on 16 vCPUs (Intel Xeon).", "melt, quench and vibrations of the glass with PET-MAD, 6 runs (102 atoms): 1,715 to 2,335 s each on 4 vCPUs (AMD EPYC).", "r²SCAN relaxation of the glass in the DFT code, 6 runs (102 atoms): 155 to 706 s each on 16 vCPUs (AMD EPYC, Intel Xeon).", "levels of the glass in the DFT code, once with HSE06 and twice with dielectric-dependent PBE0, 6 runs (102 atoms): 249 to 494 s each on 16 vCPUs (AMD EPYC, Intel Xeon).", "melt and quench of the insulator on the channel with PET-MAD, 10 runs (265 atoms): 671 to 2,036 s each on 16 vCPUs (AMD EPYC, Intel Xeon).", "r²SCAN relaxation of the stack in the DFT code, 10 runs (361 atoms): 168 to 348 s each on 16 vCPUs (AMD EPYC, Intel Xeon)."]}